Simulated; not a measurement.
{"formula": "EuGe(PO4)2", "space_group": "C2/m", "property": "Mössbauer parameters", "of": {"nucleus": "151Eu"}, "method": {"name": "r²SCAN", "program": "dft", "known_error": "In our tests its isomer shifts missed 26 measured ones by 1.3 mm/s on average, of a range of 14."}, "notes": ["The parameters are for atoms at rest. Velocities are for the γ ray of 21.54 keV. The coupling is eQVzz, for the ground level's tabulated quadrupole moment Q of +903 mb (Stone, IAEA, INDC(NDS)-0833, 2021).", "The isomer shift is against EuF₃, from the density at the nucleus by a straight line that is fitted to the measured shifts of 26 sites. It spreads the shifts of Eu(II) about half as widely again as they are measured. For Eu(III) it has held only in oxides and a fluoride. Beside Cl and Br, r²SCAN left that ion partly divalent, and its shift 4 mm/s too low. We haven't compared this nucleus's calculated couplings with measured ones.", "Spin–orbit coupling is left out, which can move the gradients at and beside Eu. In our tests it moved some heavy elements' by next to nothing, and Bi's in Bi₂Se₃ by over half.", "The gradients are those of the magnetic state, whose order, uneven filling of the orbitals or slight distortion can give a site a gradient or an asymmetry that the structure's symmetry forbids.", "The remaining notes are on the crystal's structure and ground state.", "r²SCAN can make the volume of a compound of divalent Eu 5% too small.", "r²SCAN puts europium's filled 4f states too high, so the real gap may be much wider than r²SCAN's.", "r²SCAN can choose the wrong magnetic order, or give one to a crystal that really has none."], "caution": "The crystal's structure or ground state is in some doubt; see the notes after the results.", "values": {"sites": {"Eu": {"isomer_shift_mm_per_s": -15.7, "quadrupole_coupling_mm_per_s": -21.48, "Vzz_1e21_V_per_m2": -17.1, "asymmetry": 0.23, "Vzz_axis": "at 39° to its shortest bond (to O)"}}}, "structure": {"cell": {"a": 7.852, "b": 5.09, "c": 7.35, "beta": 94.34}, "sites": [["Eu", "2a", 0, 0, 0], ["Ge", "2c", 0, 0, 0.5], ["P", "4i", 0.3681, 0, 0.7071], ["O", "4i", 0.2319, 0, 0.5481], ["O", "4i", 0.3091, 0, 0.8976], ["O", "8j", 0.0182, 0.252, 0.3129]], "relaxed_in": "r²SCAN", "starting_structure": "a calculated one, made by putting other elements into a structure from the Materials Project or the Crystallography Open Database and relaxing it with the learned potential PET-OMat"}, "ground_state": {"method": "r²SCAN", "program": "dft", "energy_above_hull_meV_per_atom": 17, "magnetic_order": "ferromagnetic", "kind_of_order_is_decided_in_this_method": false}, "notes_on_the_results": {"notes": ["No hyperfine field is given, since in our tests at Eu and Gd its contact part was 3 to 8 times the whole measured field.", "The remaining notes are on the crystal's structure and ground state.", "Going by its formulas, the lowest mixture of competing phases holds more trivalent Eu than the crystal does. r²SCAN binds that ion too weakly, and so puts the crystal too low against that mixture.", "The magnetic order is undecided, since the lowest states are too close to rank with confidence.", "The gap depends on the order: in r²SCAN and on the same k-points, another state, with opposed spins and no net moment, has a gap that is 0.05 eV wider."]}, "run_times": {"this_property": ["r²SCAN single point with electric field gradients (12 atoms, 288 k-points, spin-polarised): 22 s on 16 vCPUs (Intel Xeon)."]}}